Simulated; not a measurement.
{"formula": "Cd4MnS5", "space_group": "R3m", "property": "Bader charges", "method": {"name": "r²SCAN+rVV10, with Bader's analysis of the density", "program": "our DFT code", "known_error": "In our tests on over 100 crystals, our DFT code's and VASP's mean charges of an element differed by 0.01 e in the median, and by about 0.3 e at most, in perchlorates, where our DFT code's match a calculation with all the electrons."}, "notes": ["Sites are numbered by element in the order of the structure's list, and are given only where an element's atoms differ by 0.05 e or more.", "A Bader charge is not an oxidation state: in a salt it's usually smaller, and in an alloy it also counts how the atoms share the space.", "Our own script averages the atoms' charges, and gives any maximum of the density on a bond between two like atoms of a non-metal or metalloid to those atoms.", "The remaining notes are on the crystal's structure and ground state.", "Without a U, the gap in r²SCAN+rVV10 of a compound with moments on an open d shell can be several times too narrow.", "r²SCAN+rVV10 can choose the wrong magnetic order, or give one to a crystal that really has none."], "caution": "The crystal's structure or ground state is in some doubt; see the notes after the results.", "values": {"mean_charges_e": {"Cd": 0.93, "Mn": 1.23, "S": -0.99}, "charges_of_unlike_sites_e": {"S1": -1.15, "S2": -0.93, "S3": -0.93, "S4": -1.0, "S5": -0.93}, "mean_basin_volumes_Å3": {"Cd": 20.3, "Mn": 14.6, "S": 29.4}}, "structure": {"cell": {"a": 4.093, "c": 50.169}, "sites": [["Cd", "3a", 0, 0, 0], ["Cd", "3a", 0, 0, 0.1972], ["Cd", "3a", 0, 0, 0.4013], ["Cd", "3a", 0, 0, 0.5987], ["Mn", "3a", 0, 0, 0.8003], ["S", "3a", 0, 0, 0.1466], ["S", "3a", 0, 0, 0.3509], ["S", "3a", 0, 0, 0.5482], ["S", "3a", 0, 0, 0.7524], ["S", "3a", 0, 0, 0.9496]], "relaxed_in": "r²SCAN+rVV10", "starting_structure": "a calculated one from the Materials Project"}, "ground_state": {"method": "r²SCAN+rVV10", "program": "our DFT code", "energy_above_hull_meV_per_atom": 13, "magnetic_order": "antiferromagnetic"}, "notes_on_the_results": {"notes": ["The remaining notes are on the crystal's structure and ground state.", "Another structure of this formula, one from the Materials Project in space group Cm, lies 6 meV per atom below the crystal.", "A non-collinear magnetic order, of which none was calculated, is likely to be lower.", "In its magnetic order, a distortion shifts atoms by up to 0.01 Å, which is averaged out in the structure that is given."]}, "run_times": {"this_property": ["Our DFT code, r²SCAN+rVV10 single point with Bader charges (40 atoms, 128 k-points, spin-polarised): 3.2 min on 16 vCPUs (AMD EPYC)."]}}